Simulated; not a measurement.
{"formula": "CaMn2O4", "space_group": "Fddd", "property": "refractive index and optical absorption", "method": {"name": "r²SCAN+U by independent particles, moved to HSE06's gap, without excitons, local fields, phonons or spin–orbit coupling", "program": "dft", "known_error": "We have no test on magnets, and in our tests on 54 other crystals with direct gaps over 1.2 eV, it missed the refractive index measured below the gap by 3% on average."}, "notes": ["In a magnet one shift for all transitions is crude, and those within an ion's own shell, which colour many such crystals, are missing.", "The onsets share the error of HSE06's gap. In our tests on 44 magnetic insulators of 3d metals, HSE06 missed the measured gap, mostly an edge of absorption, by 0.7 eV on average, and was usually too wide.", "Coordinates of k are in the reciprocal axes of the conventional cell.", "The remaining notes are on the crystal's structure and ground state.", "In our tests on oxides, the gap in r²SCAN with a U missed measured ones by 0.5 eV on average, and was about as often too wide as too narrow.", "r²SCAN+U can choose the wrong magnetic order, or give one to a crystal that really has none.", "With a U, an order of the d orbitals can distort a crystal far more than it really does."], "caution": "The crystal's structure or ground state is in some doubt; see the notes after the results.", "values": {"refractive_index_at_long_wavelengths": 2.04, "electronic_permittivity": 4.16, "refractive_index_at_589_nm": 2.1, "refractive_index_at_589_nm_by_polarisation": {"along a": 2.15, "along b": 2.24, "along c": 1.88}, "birefringence_at_long_wavelengths": 0.317, "birefringence_at_589_nm": 0.354, "abbe_number": 25, "onset_of_direct_absorption_at_1_per_μm_eV": 3.98, "onset_above_band_gap_eV": 0.4, "onset_of_direct_absorption_at_10_per_μm_eV": 4.83, "direct_absorption_at_589_nm_per_μm": 0, "efficiency_of_an_ideal_solar_cell_0.5_μm_thick_by_direct_absorption_percent": 0.1}, "measured": ["Measured on CaMn2O4 (marokite, Pbcm): refractive index 2.07 (at 589 nm, least principal value).", "Measured on CaMn2O4 (marokite, Pbcm): refractive index 2.42 (single crystal, at 589 nm, middle principal value, approximate value).", "Measured on CaMn2O4 (marokite, Pbcm): refractive index 2.1 (single crystal, at 589 nm, least principal value, approximate value).", "Measured on CaMn2O4 (marokite, Pbcm): refractive index 2.42 (single crystal, at 589 nm, greatest principal value, approximate value)."], "structure": {"origin_choice": 2, "cell": {"a": 6.876, "b": 9.093, "c": 10.58}, "sites": [["Ca", "8a", 0.125, 0.125, 0.125], ["Mn", "16d", 0.5, 0.5, 0.5], ["O", "32h", 0.0234, 0.2909, 0.981]], "relaxed_in": "r²SCAN+U (U = 1.7 eV on Mn)", "starting_structure": "a calculated one from the Materials Project"}, "ground_state": {"method": "r²SCAN+U", "program": "dft", "energy_above_hull_meV_per_atom": 50, "magnetic_order": "antiferromagnetic"}, "notes_on_the_results": {"notes": ["Every transition is moved up by 1.45 eV, which makes the least direct gap 3.58 eV, as in HSE06. That is also its band gap.", "The transition across r²SCAN+U's least direct gap, at the zone-boundary point k = (0, 1, 0), is forbidden or nearly so: its Kane energy 2|p|²/m is under 0.01 eV. The first transition at that point whose mean Kane energy is 1 eV or more lies 1.24 eV higher.", "Direct absorption that is under 1 per μm, but can still matter in a thick piece, begins at the least direct gap of 3.58 eV.", "Some polarisation reaches 1 per μm at 3.84 eV, and at 4.19 eV all of them do, a spread of 0.35 eV. By axis, it is first reached at 4.19 eV along a, 4.03 eV along b and 3.84 eV along c.", "Up to 11 eV, the mean ε₂, smoothed by 0.1 eV, has peaks of 5.5 at 5.9 eV and 5.4 at 6.9 eV.", "The remaining notes are on the crystal's structure and ground state.", "The crystal's relaxation moved far from the starting structure.", "The crystal's relaxation began in space group I4_1/amd with 14 atoms in the primitive cell, and didn't keep that symmetry.", "The crystal lies 50 meV per atom above another structure of this formula, a measured one (COD 9012372) in space group Pbcm."]}, "run_times": {"this_property": ["HSE06 single point with band energies (14 atoms, 45 k-points, bands at 4 k-points, spin-polarised): 46 s on 16 vCPUs (AMD EPYC).", "r²SCAN+U single point with independent-particle optics (14 atoms, 256 k-points, 133 bands, k·p interpolation between the k-points, spin-polarised): 47 s on 16 vCPUs (Intel Xeon).", "r²SCAN+U single point with independent-particle optics (14 atoms, 256 k-points, 1 k-point for the optics, 50 empty bands, spin-polarised): 28 s on 16 vCPUs (Intel Xeon).", "Together these used 32 vCPU-minutes."]}}